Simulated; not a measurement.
{"formula": "Rb2NpSnTe4", "space_group": "P2/m", "property": "relaxed structure and formation energy", "method": {"name": "r²SCAN+rVV10", "program": "dft", "known_error": "On compounds of Pa to Cm in our tests, with or without rVV10, it missed over 50 measured formation enthalpies by 0.07 to 0.08 eV per atom and 147 volumes by 2.2% on average."}, "notes": ["A learned potential took the relaxation's first steps, and DFT finished it. No distortion of lower symmetry was looked for, except any that an order of spins or orbitals brings, so the crystal may be unstable against one.", "The values with spin–orbit coupling rest on a further run, with no atom moved and the spins started along c. All the others leave it out. With Pa to Cm we haven't tested the coupling's effect on the formation energy against measurement, and it can differ much between functionals and between programs.", "The hull is built from a list of measured and predicted phases of these elements, in the same method. Most of those were relaxed by a learned potential and then loosely by DFT, which in a few left the potential's cell as it was.", "In our tests the cohesive energies of Th to Cm missed by up to 1 eV per atom.", "A label such as Rb1 counts that element's sites, in the structure's order.", "The formation energy is relative to bcc Rb, α-Np, grey Sn and trigonal Te.", "Our list of phases has no other structure of this formula, so none was compared.", "A partly filled 5f shell has several states in r²SCAN, and a calculation can end in one that is up to 0.1 eV per atom above the lowest, with another gap and another ranking of the magnetic orders.", "The moments on neptunium are the spins alone, without the orbital moment, which opposes the spin and is usually as large or larger. The real moments on neptunium, and their order, may be quite different, or they may vanish.", "Neptunium has no stable isotope, so this crystal is radioactive.", "Its gap is called direct or indirect in the zone of the magnetic cell, which is twice as large as the crystal's primitive cell and folds its bands.", "r²SCAN+rVV10 can choose the wrong magnetic order, or give one to a crystal that really has none."], "caution": "Some of these results are doubtful; see the notes after them.", "values": {"formation_energy_eV_per_atom": -1.026, "energy_above_hull_meV_per_atom": 43, "cohesive_energy_eV_per_atom": 3.53, "band_gap_eV": 0.26, "gap_is_direct": false, "least_direct_gap_eV": 0.49, "density_g_per_cm3": 5.67, "volume_Å3_per_atom": 37.97, "magnetic_order": "antiferromagnetic", "kind_of_order_is_decided_in_this_method": true, "net_moment_μB_per_formula_unit": 0.0, "formation_energy_with_spin_orbit_eV_per_atom": -1.015, "band_gap_with_spin_orbit_eV": 0.25, "dimensions_of_bonding": 3, "is_polar": false, "nearest_neighbours_Å": {"Np–Te": 3.04, "Sn–Te": 3.16, "Rb–Te": 3.59}, "neighbours": {"Rb1": "6 Te (2 at 3.59 and 4 at 3.62 Å) [RbTe₆ octahedron, angles 77 to 103°]", "Rb2": "6 Te (4 at 3.67 and 2 at 3.70 Å) [RbTe₆ octahedron, angles 77 to 103°]", "Np": "6 Te (2 at 3.04 and 4 at 3.11 Å) [NpTe₆ octahedron, angles 85 to 95°]", "Sn": "6 Te (2 at 3.16 and 4 at 3.17 Å) [SnTe₆ octahedron, angles 83 to 97°]", "Te1": "2 Np at 3.11 Å, 1 Sn at 3.16 Å and 3 Rb (1 at 3.59 and 2 at 3.67 Å)", "Te2": "1 Np at 3.04 Å, 2 Sn at 3.17 Å and 3 Rb (2 at 3.62 and 1 at 3.70 Å)"}, "lowest_mixture_of_other_formulas": [{"formula": "RbNpTe2", "space_group": "R-3m", "share_of_atoms": 0.5, "formation_energy_eV_per_atom": -1.432, "structure_is_from": "Alexandria"}, {"formula": "Rb2SnTe3", "space_group": "Cmce", "share_of_atoms": 0.375, "formation_energy_eV_per_atom": -0.848, "structure_is_by_analogy": true}, {"formula": "SnTe", "space_group": "Fm-3m", "share_of_atoms": 0.125, "formation_energy_eV_per_atom": -0.283, "structure_is_from": "the Materials Project"}], "energy_above_that_mixture_meV_per_atom": 43}, "structure": {"cell": {"a": 8.008, "b": 4.573, "c": 8.68, "beta": 107.11}, "sites": [["Rb", "1a", 0, 0, 0], ["Rb", "1e", 0.5, 0.5, 0], ["Np", "1f", 0, 0.5, 0.5], ["Sn", "1g", 0.5, 0, 0.5], ["Te", "2m", 0.2267, 0, 0.6992], ["Te", "2n", 0.2552, 0.5, 0.301]], "relaxed_in": "r²SCAN+rVV10", "before_relaxation": {"source": "a calculated one from the Alexandria database", "space_group": "P2/m", "cell": {"a": 8.11, "b": 4.621, "c": 8.785, "beta": 107.13}, "sites": [["Rb", "1a", 0, 0, 0], ["Rb", "1e", 0.5, 0.5, 0], ["Np", "1f", 0, 0.5, 0.5], ["Sn", "1g", 0.5, 0, 0.5], ["Te", "2m", 0.2227, 0, 0.6953], ["Te", "2n", 0.2533, 0.5, 0.3033]]}}, "notes_on_the_results": {"notes": ["Through its 6 Te, Np shares edges with 2 Np and 4 Sn. Through its 6 Te, Sn shares edges with 4 Np and 2 Sn. That count leaves out Rb.", "Spin–orbit coupling changes the gap by at most a third, and on average narrows the direct gaps by under a third of the least one, so the bands are taken not to be inverted by it.", "In r²SCAN+rVV10, a gap as narrow as this crystal's is often half the real one, or less."]}, "run_times": {"relaxation_and_ground_state": ["The learned potential PET-OMat, first guess at the structure, which DFT may not use (8 atoms): 12 s on 4 vCPUs (AMD EPYC).", "r²SCAN+rVV10 single point, 3 runs (8 atoms, spin-polarised): from 1.8 min (72 k-points, light settings) to 2.3 min (32 k-points) on 4 vCPUs (Intel Xeon), summing to 5.9 min.", "r²SCAN+rVV10 single point, 10 runs (spin-polarised): from 23 s to 69 s (both of those: 16 atoms, 36 k-points, light settings) on 16 vCPUs (Intel Xeon), summing to 8.2 min.", "r²SCAN+rVV10 relaxation, 4 runs (spin-polarised): from 2.4 min (8 atoms, 140 k-points, 2 steps) to 4.2 min (16 atoms, 64 k-points, 4 steps) on 16 vCPUs (Intel Xeon), summing to 13 min.", "r²SCAN+rVV10 single point with band energies, 4 runs (16 atoms, spin-polarised): from 3.3 min (24 k-points, bands at 14 k-points) to 6.1 min (64 k-points, bands at 94 k-points) on 16 vCPUs (Intel Xeon), summing to 19 min.", "r²SCAN+rVV10+SOC single point with band energies, 2 runs (16 atoms, 24 k-points): 9.2 min (bands at 14 k-points) and 80 min (with a search for the band edges over many further k-points) on 16 vCPUs (Intel Xeon).", "Together these used 35 vCPU-hours."]}}